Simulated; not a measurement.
{"series": "O in place of the X (X is the site's own atom), at the dangling bond that H156 leaves in a stack of Si₃N₄ on the polar faces of Al₀.₂₅Ga₀.₇₅N, and in stacks of the same bonding, by the channel's share of Al", "what_changes": "the channel's share of Al", "about": "These values are gathered from the members' own records, and the series may have further members that aren't given here. A pair of members is compared in the methods that have both. The methods disagree on it if two put it in opposite orders, each by more than any stated margin, and it's otherwise too close to tell if one is within that margin. Signs are counted likewise. A percentage is null where the mean size is within the margin. Agreement between methods doesn't show that they're right.", "quantities": [{"quantity": "the energy that passivation takes up, in eV, with atoms exchanged with their elements and the Fermi level at mid-gap in the material that each member names", "methods_and_checks": [{"for": ["0%: a dangling bond on N, backed by two Si and one Ga, with GaN"], "about": "Plane-wave PAW DFT, with waves that fade out about a cutoff of 510 eV and end at 561, the one k-point (¼, ¼, ¼) and 0.01 eV of Gaussian smearing. The meta-GGA r²SCAN and the screened hybrid HSE06 each relaxed all the atoms, at a fixed lattice. The learned potential PET-MAD proposed the forms. Each defect is in its lowest held charge, and a group such as OH is whole unless a note says otherwise. A layer's band edges are calculated apart, in the same functional on a k-mesh, and lined up by the potential at its inner atoms. They are the bulk material's, and lack a thin layer's confinement, though a monolayer's are those of the lone sheet. A crystal's have r²SCAN's shift from spin–orbit coupling, which nothing else has, and a glass's lie in the tails of its bands. Against 10 measured activation energies of H₂'s reaction with dangling bonds and of the H's loss, with zero-point terms, HSE06 was 0.35 eV off on average (16% of their size). That missed our marks, but beat predicting no change between like cases. The others' mean misses were: HISS 0.36 eV (17%), r²SCAN 0.39 eV (18%). At the Si and Ge of a channel, its barriers counted from H₂ in the gas were on average 0.33 eV too low (21%), and its energies to free an H atom 0.48 eV too high (18%). Some of the measured barriers count from H₂ dissolved in the oxide, which could move that first error by 0.1 eV (6%) either way. Those are all in Si, SiGe, SiC or SiO₂, and no other material's, passivant's or step's energy was checked. r²SCAN's anharmonic X–H stretches were on average 2.6% from 12 measured ones, some of them on free surfaces. That failed our check, as it did no better between like cases than predicting no change. Against 10 measured levels of dangling bonds at Si and SiC under SiO₂, HSE06 was 0.58 eV off on average (28% of the gap). That failed our check, as it did no better between like cases than predicting no change. On Si its +1/0 levels were on average 0.31 eV too low (28%), and its 0/−1 levels 0.13 eV too high (12%). On SiC those of a C adatom over a second-layer C, which may not be the measured centre, were 2.01 eV too high (62%). On the hollow site, which was tried afterwards, its +1/0 level was 0.43 eV too low (13%), and its 0/−1 level 0.92 eV too high (28%). Against 46 measured levels of main-group defects in bulk crystals, placed in the middle of such stacks' channels, HSE06 gave a value for 43, and was 0.13 eV off on average (7% of the gap). That missed our marks, but beat predicting no change between like cases. Against 24 measured levels of transition metals placed likewise, HSE06 was 0.18 eV off on average (13% of the gap). That passed our check. Against 9 measured levels in insulators, which are less surely assigned, HSE06 gave a value for 7, and was 0.54 eV off on average (8% of the insulator's calculated gap), mostly too low. That missed our marks, but beat predicting no change between like cases. Against 36 measured valence offsets at insulators, HSE06 was 0.73 eV off on average (36% of their size), mostly too low. That missed our marks, but beat predicting no change between like cases. HSE06's isotropic hyperfine couplings were a median of 22% from 9 measured ones. That missed our marks, but beat predicting no change between like cases. For Si₃N₄ on the polar faces of GaN, the HSE06 barrier for holes from amorphous Si₃N₄ into GaN, at its (0001) face, is 0.10 eV (23%) over the median of 4 laboratories' measurements, which span 1.6 eV. For Si₃N₄ on the polar faces of GaN, the HSE06 barrier for holes from GaN into amorphous Si₃N₄, at its (000-1) face, is 0.51 eV (11% of the latter layer's calculated gap) under the median of 2 laboratories' measurements. At the nitride's K centre (a dangling bond on Si with three N behind it), HSE06 had the neutral's spin on that Si, as measured, at 6 of 6 sites, and the measured negative U at 2 of 6 sites (with no value at 1). The mean of its two levels was 1.22 eV too low (27% of the gap). This is no independent check. "}, {"for": ["25%: a dangling bond on N, backed by two Si and one Ga, with Al₀.₂₅Ga₀.₇₅N"], "about": "Plane-wave PAW DFT, with waves that fade out about a cutoff of 510 eV and end at 561, the one k-point (¼, ¼, ¼) and 0.01 eV of Gaussian smearing. The meta-GGA r²SCAN and the screened hybrid HSE06 each relaxed all the atoms, at a fixed lattice. The learned potential PET-MAD proposed the forms. Each defect is in its lowest held charge, and a group such as OH is whole unless a note says otherwise. A layer's band edges are calculated apart, in the same functional on a k-mesh, and lined up by the potential at its inner atoms. They are the bulk material's, and lack a thin layer's confinement, though a monolayer's are those of the lone sheet. A crystal's have r²SCAN's shift from spin–orbit coupling, which nothing else has, and a glass's lie in the tails of its bands. Against 10 measured activation energies of H₂'s reaction with dangling bonds and of the H's loss, with zero-point terms, HSE06 was 0.35 eV off on average (16% of their size). That missed our marks, but beat predicting no change between like cases. The others' mean misses were: HISS 0.36 eV (17%), r²SCAN 0.39 eV (18%). At the Si and Ge of a channel, its barriers counted from H₂ in the gas were on average 0.33 eV too low (21%), and its energies to free an H atom 0.48 eV too high (18%). Some of the measured barriers count from H₂ dissolved in the oxide, which could move that first error by 0.1 eV (6%) either way. Those are all in Si, SiGe, SiC or SiO₂, and no other material's, passivant's or step's energy was checked. r²SCAN's anharmonic X–H stretches were on average 2.6% from 12 measured ones, some of them on free surfaces. That failed our check, as it did no better between like cases than predicting no change. Against 10 measured levels of dangling bonds at Si and SiC under SiO₂, HSE06 was 0.58 eV off on average (28% of the gap). That failed our check, as it did no better between like cases than predicting no change. On Si its +1/0 levels were on average 0.31 eV too low (28%), and its 0/−1 levels 0.13 eV too high (12%). On SiC those of a C adatom over a second-layer C, which may not be the measured centre, were 2.01 eV too high (62%). On the hollow site, which was tried afterwards, its +1/0 level was 0.43 eV too low (13%), and its 0/−1 level 0.92 eV too high (28%). Against 46 measured levels of main-group defects in bulk crystals, placed in the middle of such stacks' channels, HSE06 gave a value for 43, and was 0.13 eV off on average (7% of the gap). That missed our marks, but beat predicting no change between like cases. Against 24 measured levels of transition metals placed likewise, HSE06 was 0.18 eV off on average (13% of the gap). That passed our check. Against 9 measured levels in insulators, which are less surely assigned, HSE06 gave a value for 7, and was 0.54 eV off on average (8% of the insulator's calculated gap), mostly too low. That missed our marks, but beat predicting no change between like cases. Against 36 measured valence offsets at insulators, HSE06 was 0.73 eV off on average (36% of their size), mostly too low. That missed our marks, but beat predicting no change between like cases. HSE06's isotropic hyperfine couplings were a median of 22% from 9 measured ones. That missed our marks, but beat predicting no change between like cases. For Si₃N₄ on the polar faces of Al₀.₂₅Ga₀.₇₅N, the HSE06 barrier for holes from Al₀.₂₅Ga₀.₇₅N into amorphous Si₃N₄, at its (0001) face, is 0.83 eV (19% of the latter layer's calculated gap) under one laboratory's measurement. For Si₃N₄ on the polar faces of Al₀.₂₅Ga₀.₇₅N, the HSE06 barrier for electrons from Al₀.₂₅Ga₀.₇₅N into amorphous Si₃N₄, at its (0001) face, is 0.70 eV (94%) over one laboratory's measurement. At the nitride's K centre (a dangling bond on Si with three N behind it), HSE06 had the neutral's spin on that Si, as measured, at 6 of 6 sites, and the measured negative U at 2 of 6 sites (with no value at 1). The mean of its two levels was 1.22 eV too low (27% of the gap). This is no independent check. "}], "members": [{"member": "0%: a dangling bond on N, backed by two Si and one Ga, with GaN", "note": "At mid-gap HSE06 has the charge −1 when bare, and 0 with the passivant. ", "HSE06": -3.41, "HISS": -3.55, "r²SCAN": -3.22}, {"member": "25%: a dangling bond on N, backed by two Si and one Ga, with Al₀.₂₅Ga₀.₇₅N", "note": "At mid-gap HSE06 has the charge −1 when bare, and 0 with the passivant. ", "HSE06": -3.32, "HISS": -3.45, "r²SCAN": -3.13}], "agreement": {"margin": 0.05, "all methods": {"on_each_member's_sign": {"agree": 2, "disagree": 0}, "on_each_pair's_order": {"agree": 1, "disagree": 0}}, "HISS against HSE06": {"on_each_member's_sign": {"agree": 2, "disagree": 0}, "on_each_pair's_order": {"agree": 1, "disagree": 0}, "mean_difference": -0.135, "mean_absolute_difference_as_percent_of_the_mean_size": 4.0, "mean_absolute_difference_in_changes_between_members_as_percent_of_their_mean_size": 11.1}, "r²SCAN against HSE06": {"on_each_member's_sign": {"agree": 2, "disagree": 0}, "on_each_pair's_order": {"agree": 1, "disagree": 0}, "mean_difference": 0.19, "mean_absolute_difference_as_percent_of_the_mean_size": 5.6, "mean_absolute_difference_in_changes_between_members_as_percent_of_their_mean_size": 0.0}}}]}